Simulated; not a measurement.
{"formula": "Ga2AlCrS6", "space_group": "C2/c", "property": "altermagnetism and spin splitting", "method": {"name": "r²SCAN", "program": "dft", "known_error": "Its classing of a given order agreed with a second analysis for all 137 antiferromagnets in our tests, so it is as sure as the calculated order and structure."}, "notes": ["The remaining notes are on the crystal's structure and ground state.", "r²SCAN can choose the wrong magnetic order, or give one to a crystal that really has none."], "caution": "The crystal's structure or ground state is in some doubt; see the notes after the results.", "values": {"is_altermagnet": false, "largest_spin_moment_within_a_sphere_μB": 2.73}, "structure": {"cell": {"a": 11.611, "b": 10.672, "c": 6.2, "beta": 100.48}, "sites": [["Ga", "8f", 0.1836, 0.0939, 0.3001], ["Al", "4e", 0, 0.7604, 0.25], ["Cr", "4e", 0, 0.4113, 0.25], ["S", "8f", 0.1099, 0.413, 0.6221], ["S", "8f", 0.1199, 0.2649, 0.1018], ["S", "8f", 0.1282, 0.0893, 0.63]], "relaxed_in": "r²SCAN", "starting_structure": "a calculated one from the Alexandria database"}, "ground_state": {"method": "r²SCAN", "program": "dft", "energy_above_hull_meV_per_atom": 40, "magnetic_order": "antiferromagnetic"}, "notes_on_the_results": {"notes": ["In the calculated order, spins are parallel out to 6.20 Å, and opposed in all of the Cr–Cr pairs at 6.97 Å and in all at 7.86 Å. The real crystal's pattern can be another.", "It isn't an altermagnet, since a translation takes one spin's atoms to the other's, which makes the two spins' bands the same at every k-point. None of the orders that were searched is one.", "The remaining notes are on the crystal's structure and ground state.", "Without a U, the gap in r²SCAN of a compound with moments on an open d shell can be several times too narrow."]}}